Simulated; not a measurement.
{"formula": "C12H21BrO3", "space_group": "P-1", "property": "spin–orbit splittings at the band edges", "method": {"name": "r²SCAN with spin–orbit coupling", "program": "dft", "known_error": "In our tests on 11 semiconductors with no atom heavier than tellurium, r²SCAN's split-off energies were typically 5% under the measured ones (in Carrier and Wei, arXiv:cond-mat/0403409), while its gaps are usually too narrow, and its spin splittings have had only one test against measurement (Sakano et al., arXiv:1205.3005)."}, "notes": ["The bands, and so the gap, were made self-consistent with spin–orbit coupling, with no atom moved.", "The crystal has an inversion, which with time reversal keeps every level twofold, so no band's spins are split.", "Coordinates of k are in the reciprocal axes of the conventional cell.", "The remaining notes are on the crystal's structure and ground state.", "In a crystal of molecules, the gap in r²SCAN+rVV10 was typically 35 to 45% narrower than by G₀W₀ in our tests."], "structure": {"cell": {"a": 6.4, "b": 7.419, "c": 14.401, "alpha": 95.74, "beta": 98.68, "gamma": 110.94}, "sites": [["C", "2i", 0.0446, 0.4046, 0.3345], ["C", "2i", 0.0545, 0.4401, 0.2322], ["C", "2i", 0.1187, 0.178, 0.9335], ["C", "2i", 0.1329, 0.6613, 0.2265], ["C", "2i", 0.1561, 0.6937, 0.1248], ["C", "2i", 0.1798, 0.6741, 0.8315], ["C", "2i", 0.2687, 0.5245, 0.4028], ["C", "2i", 0.3381, 0.7408, 0.3996], ["C", "2i", 0.348, 0.226, 0.9945], ["C", "2i", 0.3523, 0.7954, 0.3], ["C", "2i", 0.3851, 1.0112, 0.3022], ["C", "2i", 0.4289, 0.2252, 0.7236], ["H", "2i", 0.0017, 0.2483, 0.3356], ["H", "2i", -0.0041, 0.7067, 0.2438], ["H", "2i", 0.0942, 0.5601, 0.6429], ["H", "2i", 0.1439, 0.2325, 0.1783], ["H", "2i", 0.1732, 0.6684, 0.9064], ["H", "2i", 0.2069, 0.5835, 0.09], ["H", "2i", 0.2361, 0.8273, 0.8219], ["H", "2i", 0.2312, 0.036, 0.3114], ["H", "2i", 0.2586, 0.4971, 0.4754], ["H", "2i", 0.2759, 0.8398, 0.1226], ["H", "2i", 0.3057, 0.6163, 0.8129], ["H", "2i", 0.2802, 0.1244, 0.6713], ["H", "2i", 0.3548, 0.2974, 0.0654], ["H", "2i", 0.3821, 0.0933, 0.9985], ["H", "2i", 0.4041, 0.4806, 0.3825], ["H", "2i", 0.4302, 0.0613, 0.2367], ["H", "2i", 0.4064, 0.1851, 0.7935], ["H", "2i", 0.4782, 0.329, 0.9641], ["H", "2i", 0.433, 0.3732, 0.7248], ["H", "2i", 0.4981, 0.8283, 0.449], ["H", "2i", 0.5244, 0.1021, 0.3611], ["O", "2i", 0.003, 0.9813, 0.1128], ["O", "2i", 0.0609, 0.334, 0.9349], ["O", "2i", 0.2196, 0.3724, 0.1999], ["Br", "2i", 0.115, 0.8295, 0.4576]], "relaxed_in": "r²SCAN+rVV10", "starting_structure": "a measured one from the Crystallography Open Database"}, "values": {"r²SCAN_gap_without_the_coupling_eV": 4.84, "r²SCAN_gap_with_the_coupling_eV": 4.83, "valence_top_at": "near k = (0.21, 0.08, −0.42)", "conduction_bottom_at": "zone-boundary point k = (0.5, 0, −0.5)", "valence_spin_splitting_meV": 0, "valence_spin_splitting_coefficient_α_eV_Å": 0, "conduction_spin_splitting_meV": 0, "conduction_spin_splitting_coefficient_α_eV_Å": 0}, "ground_state": {"method": "r²SCAN+rVV10", "program": "dft", "energy_above_hull_meV_per_atom": 113, "magnetic_order": "none"}, "notes_on_the_results": {"notes": ["Without the coupling, neither edge is a threefold level that lies clear of the other bands, so no split-off energy is given.", "The remaining notes are on the crystal's structure and ground state.", "Its volume ends 6% smaller than in the measured structure from which it began. The calculation leaves out thermal and zero-point expansion."]}, "run_times": {"this_property": ["r²SCAN single point, 2 runs (74 atoms): 10 s (18 k-points) and 30 s (72 k-points) on 16 vCPUs (Intel Xeon).", "r²SCAN single point with band energies, 3 runs (74 atoms, 18 k-points): from 21 s (bands at 38 k-points) to 50 s (bands at 80 k-points) on 16 vCPUs (Intel Xeon), summing to 93 s.", "r²SCAN+SOC single point with band energies (74 atoms, 18 k-points, with a search for the band edges over many further k-points): 44 s on 16 vCPUs (Intel Xeon).", "Together these used 47 vCPU-minutes."]}}